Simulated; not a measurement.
{"material": "A free film of cubic (Fm-3m) HfO2 with (111) faces, 5 layers of cations thick, at -1.5% biaxial strain, bare", "series": ["A free film of cubic (Fm-3m) HfO2 with (111) faces, 5 layers of cations thick, bare. What changes is the strain.", "A free film of HfO2 with faces that come from the fluorite cube's {111}, 5 layers of cations thick, at -1.5% biaxial strain, bare. What changes is the phase and its face.", "A free film of a compound in the phase cubic (Fm-3m) with (111) faces, 5 layers of cations thick, at -1.5% biaxial strain, bare. What changes is the compound."], "method": "Plane-wave PAW DFT in VASP 6.6.1, with static nuclei and a 600 eV cutoff, on a neutral periodic film of Hf20O40 with 14 Å of vacuum and a dipole correction. It was cut from the crystal's r²SCAN+rVV10 structure (indexed on a cell of 5.040, 5.040 and 5.040 Å at 90.0°, 90.0° and 90.0°), with a face of 7.020 × 7.020 Å at 60.0°. Energies are on a 1×2 k-mesh that is shifted off Γ. Levels are on a 2×2 one with Γ, which can miss a band's edge, and so are HSE06's energies, as differences from r²SCAN+rVV10's. One-shot HSE06 is HSE06's energy and levels on r²SCAN+rVV10's orbitals, without self-consistency. There is no vibrational energy, substrate or electrode. The learned potential PET-MAD, with an electrostatic term of ours, relaxed 233 arrangements of a face on 1 cut between the layers of cations, with the inside held, and then 16 whole films. It also relaxed 4 starts made from the forms that like films take at another thickness or strain, in a smaller cell or in a like compound. With steps from PET-MAD, r²SCAN+rVV10 relaxed 3 structures, and this is the lowest that keeps the phase. The others ended -0.40 and -0.40 eV from it. No larger cell was searched, and no other phase unless this film or a like one fell into it. It was held to the symmetry that it was cut with. The other functionals' values are single points on that structure and on its crystal's. By our own marks, a film keeps its phase if at most a twentieth of its middle layers' bonds break, as few are new, and as vectors they lie within 0.11 Å of the crystal's on average. A bond that moves by over 1.2 Å counts as broken.", "known_errors": ["r²SCAN+rVV10's bare surface energies, as means over Wulff shapes, against 17 measured on oxides, nearly all by calorimetry on powders: 28% off on average (our mark is 25%), and 7 are too large in size; the changes between them are 79% off (mark 50%), and 37 of 49 go the right way. This missed our marks. The measurements disagree too: monoclinic ZrO2 has 3.45 J/m² by its heat of solution (Radha et al., 2009), and 1.93 by that of adsorbing water (Drazin and Castro, 2015).", "r²SCAN+rVV10's shifts of the outer atoms, against 18 from diffraction on TiO2, Al2O3, MgO and ZnO: 64% off on average (our mark is 40%), and 12 are too large in size; 16 of 18 have the right sign. This missed our marks.", "The crystals' ionisation energies in HSE06, one-shot or self-consistent, against 9 from photoemission on oxides and GaN: 7% off on average (our mark is 10%), and 3 are too large in size; the changes between them are 71% off (mark 50%), and 24 of 27 go the right way. This missed our marks.", "A search with twice the effort, from another seed, found a lower form, by over 0.02 J/m², in 0 of 40 bare films that keep their phase. The largest gain was 0.00 J/m², or 0% of their mean surface energy.", "The records give the forms so found, but a film with no such start may have missed as much.", "In PBEsol, Quantum ESPRESSO's energies for each area differ from VASP's by 1.1% on average, in 82 of our bare films.", "On average over the 348 of our bare HfO2 films that had both, one-shot HSE06 differs from self-consistent HSE06 by 0.3% in the energy for each area, +0.05 eV (+0.6%) in the ionisation energy and +0.13 eV (+2.5%) in the gap.", "Another code, our DFT code, with its own PAW files, puts the polar, antipolar and tetragonal crystals' r²SCAN+rVV10 energies over the monoclinic's within 2.1 meV per cation of VASP's, and within 3.5%."], "thickness_at_the_crystal's_density_nm": 1.48, "r²SCAN+rVV10_phase": "Of the 64 bonds that its middle has as cut, it has broken 0, and it has made 0 new. As vectors they lie 0.00 Å from the crystal's. The coordination there is 8.0. So it keeps its phase, but only while its symmetry is held. Without its symmetry, the lowest film that was found lies 0.40 eV a cell (20 meV per cation) lower in r²SCAN+rVV10, at the same lattice. Of the 64 bonds that that one's middle has as cut, it has broken 0, and it has made 0 new. As vectors they lie 0.21 Å from the crystal's. The coordination there is 7.1. So it has left its phase, as it was cut. Of the compound's crystals that we calculated, each turned and strained to fit, the nearest to its middle is tetragonal (P4₂/nmc), with the atoms a root-mean-square 0.04 Å off, and the next is cubic P-43m (the rhombohedral R3m phase before any strain), at 0.14 Å.", "energies": {"about": "The film's energy over that of its crystal under the same strain, for the area of its two faces, so it's their mean.", "surface_energy_J_per_m2": {"r²SCAN+rVV10": 1.195, "r²SCAN": 0.934, "PBEsol": 0.898, "LDA": 1.16, "one-shot HSE06": 0.827, "spread_as_percent_of_the_main_value": 31}, "the_compound's_usual_phase": "monoclinic (P2₁/c)", "the_film's_energy_over_that_phase's_crystal_meV_per_cation": {"r²SCAN+rVV10": 537.2, "r²SCAN": 501.8, "PBEsol": 457.2, "LDA": 475.2, "one-shot HSE06": 474.4}, "its_own_crystal's_part_of_that_meV_per_cation": {"r²SCAN+rVV10": 218.8, "r²SCAN": 252.9, "PBEsol": 218.0, "LDA": 166.2, "one-shot HSE06": 254.0}}, "r²SCAN+rVV10_stress": {"about": "The film's stress beyond its crystal's, as the mean of its two faces. It's positive where a face would shrink, and x is along the cell's first axis.", "surface_stress_N_per_m": {"xx": 6.31, "yy": 6.3, "xy": -0.01}, "the_crystal's_own_GPa": {"xx": -5.31, "yy": -5.34, "xy": -0.02}}, "levels_eV": {"the_top's_vacuum_over_the_bottom's": {"r²SCAN+rVV10": 0.0, "r²SCAN": 0.0, "PBEsol": 0.0, "LDA": 0.0}, "about_the_edges": "Against the vacuum beside each face. The film's own edges are its last filled and first empty levels, wherever in the film they lie. The crystal's edges are those of the bulk, placed by the mean potential at the middle layers' cations, so they leave out surface states and confinement.", "the_film's_own_edges": {"r²SCAN+rVV10": {"top": {"ionisation_energy": 7.38, "electron_affinity": 2.84}, "bottom": {"ionisation_energy": 7.38, "electron_affinity": 2.84}, "gap": 4.54}, "one-shot HSE06": {"top": {"ionisation_energy": 8.09, "electron_affinity": 2.37}, "bottom": {"ionisation_energy": 8.09, "electron_affinity": 2.37}, "gap": 5.71}}, "the_crystal's_edges": {"r²SCAN+rVV10": {"top": {"ionisation_energy": 7.33, "electron_affinity": 2.99}, "bottom": {"ionisation_energy": 7.33, "electron_affinity": 2.99}, "gap": 4.34}, "one-shot HSE06": {"top": {"ionisation_energy": 8.03, "electron_affinity": 2.54}, "bottom": {"ionisation_energy": 8.03, "electron_affinity": 2.54}, "gap": 5.49}}}, "r²SCAN+rVV10_structure": {"about": "Coordinations are Hoppe's effective ones, with their weighted bond lengths. An anion's charge is Bader's, with its hydrogens'. A face's anions are those down to 1.2 Å under its outer layer of cations.", "space_group_within_0.05_A": "P-3m1", "its_cut_leaves_two_like_faces": true, "the_crystal": {"coordination": 8.0, "bond_A": 2.173, "bader_charge_e": 2.7, "anions": ["8 O on 4 cations at 2.17 Å, -1.35 e"]}, "layers_of_cations_from_the_top": {"coordination": [7.0, 8.0, 8.0, 8.0, 7.0], "bond_A": [2.171, 2.17, 2.175, 2.17, 2.171], "bader_charge_e": [2.68, 2.7, 2.7, 2.7, 2.68]}, "spacings_between_them_A": [2.92, 2.972, 2.972, 2.92], "their_changes_from_the_crystal's_percent": [-1.5, 0.3, 0.3, -1.5], "each_face's_anions_and_any_foreign_ones_inside": {"top": ["4 O on 3 cations at 2.19 Å, -1.35 e", "4 O on 4 cations at 2.16 Å, -1.35 e"], "bottom": ["4 O on 3 cations at 2.19 Å, -1.35 e", "4 O on 4 cations at 2.16 Å, -1.35 e"]}, "cell_A": [[7.02, 0.0, 0.0], [3.51, 6.08, 0.0], [0.0, 0.0, 27.4]], "fractional_positions": {"O": "0.1667 0.1667 0.7449; 0.6667 0.6667 0.7449; 0.1667 0.6667 0.7449; 0.6667 0.1667 0.7449; 0.3333 0.3333 0.6876; 0.8333 0.8333 0.6876; 0.8333 0.3333 0.6876; 0.3333 0.8333 0.6876; 0.5000 0.5000 0.6362; 0.0000 0.0000 0.6362; 0.5000 0.0000 0.6362; 0.0000 0.5000 0.6362; 0.6667 0.6667 0.5809; 0.1667 0.1667 0.5809; 0.1667 0.6667 0.5809; 0.6667 0.1667 0.5809; 0.8333 0.8333 0.5275; 0.3333 0.3333 0.5275; 0.8333 0.3333 0.5275; 0.3333 0.8333 0.5275; 0.0000 0.0000 0.4725; 0.5000 0.5000 0.4725; 0.5000 0.0000 0.4725; 0.0000 0.5000 0.4725; 0.1667 0.1667 0.4191; 0.6667 0.6667 0.4191; 0.1667 0.6667 0.4191; 0.6667 0.1667 0.4191; 0.3333 0.3333 0.3638; 0.8333 0.8333 0.3638; 0.8333 0.3333 0.3638; 0.3333 0.8333 0.3638; 0.5000 0.5000 0.3124; 0.0000 0.0000 0.3124; 0.5000 0.0000 0.3124; 0.0000 0.5000 0.3124; 0.1667 0.1667 0.2551; 0.6667 0.6667 0.2551; 0.1667 0.6667 0.2551; 0.6667 0.1667 0.2551", "Hf": "0.0000 0.0000 0.7151; 0.0000 0.5000 0.7151; 0.5000 0.0000 0.7151; 0.5000 0.5000 0.7151; 0.3333 0.3333 0.6085; 0.3333 0.8333 0.6085; 0.8333 0.3333 0.6085; 0.8333 0.8333 0.6085; 0.6667 0.6667 0.5000; 0.6667 0.1667 0.5000; 0.1667 0.6667 0.5000; 0.1667 0.1667 0.5000; 0.0000 0.0000 0.3915; 0.0000 0.5000 0.3915; 0.5000 0.0000 0.3915; 0.5000 0.5000 0.3915; 0.3333 0.3333 0.2849; 0.3333 0.8333 0.2849; 0.8333 0.3333 0.2849; 0.8333 0.8333 0.2849"}}, "run_times": ["a crystal's r²SCAN+rVV10 relaxation in VASP, with steps from PET-MAD, 7 runs (12 atoms): 264 to 519 s each on 8 vCPUs (AMD EPYC, Intel Xeon).", "a search of the faces with the learned potential PET-MAD, 2 runs (60 atoms): 292 to 340 s each on 16 vCPUs (Intel Xeon).", "a film's r²SCAN+rVV10 relaxation in VASP, with steps from PET-MAD, 4 runs (60 atoms): 704 to 2,257 s each on 16 vCPUs (AMD EPYC, Intel Xeon).", "relaxations with the learned potential PET-MAD, 2 runs (60 atoms): 61 to 85 s each on 8 vCPUs (Intel Xeon).", "a film's single points in VASP, in r²SCAN+rVV10, r²SCAN, PBEsol and the LDA, with Bader's charges by critic2 (60 atoms): 1,031 s on 16 vCPUs (Intel Xeon).", "a film's one-shot HSE06 single point in VASP, after one in r²SCAN+rVV10 (60 atoms): 1,321 s on 16 vCPUs (Intel Xeon).", "a crystal's single points in VASP, in r²SCAN+rVV10, r²SCAN, PBEsol and the LDA, with Bader's charges by critic2, 3 runs (12 atoms): 192 to 262 s each on 8 vCPUs (AMD EPYC, Intel Xeon).", "a crystal's one-shot HSE06 single point in VASP, after one in r²SCAN+rVV10, 4 runs (12 atoms): 135 to 287 s each on 8 vCPUs (AMD EPYC, Intel Xeon).", "a crystal's r²SCAN+rVV10 relaxation in VASP, with steps from PET-MAD, 3 runs (12 to 24 atoms): 415 to 482 s each on 16 vCPUs (AMD EPYC).", "a crystal's single points in VASP, in r²SCAN+rVV10, r²SCAN, PBEsol and the LDA, with Bader's charges by critic2 (12 atoms): 176 s on 16 vCPUs (AMD EPYC)."]}